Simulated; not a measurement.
{"formula": "NiAuAl", "space_group": "I4mm", "property": "Bader charges", "method": {"name": "r²SCAN, with Bader's analysis of the density", "program": "our DFT code", "known_error": "In our tests on over 100 crystals, our DFT code's and VASP's mean charges of an element differed by 0.01 e in the median, and by about 0.3 e at most, in perchlorates, where our DFT code's match a calculation with all the electrons."}, "notes": ["A Bader charge is not an oxidation state: in a salt it's usually smaller, and in an alloy it also counts how the atoms share the space.", "Our own script averages the atoms' charges, and gives any maximum of the density on a bond between two like atoms of a non-metal or metalloid to those atoms.", "Electrons between the atoms, as in an electride, count as an atom's unless the density has a maximum there.", "The values leave out spin–orbit coupling."], "structure": {"cell": {"a": 3.018, "c": 9.042}, "sites": [["Ni", "2a", 0, 0, 0], ["Au", "2a", 0, 0, 0.3105], ["Al", "2a", 0, 0, 0.6283]], "relaxed_in": "r²SCAN", "starting_structure": "a calculated one from the Alexandria database"}, "values": {"mean_charges_e": {"Ni": -0.88, "Au": -1.07, "Al": 1.95}, "mean_basin_volumes_Å3": {"Ni": 14.8, "Au": 20.7, "Al": 5.7}}, "ground_state": {"method": "r²SCAN", "program": "our DFT code", "energy_above_hull_meV_per_atom": 85, "magnetic_order": "none"}, "run_times": {"this_property": ["Our DFT code, r²SCAN single point with Bader charges (3 atoms, 6,561 k-points): 24 s on 4 vCPUs (AMD EPYC)."]}}